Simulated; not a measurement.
{"formula": "Pd5Ga3", "space_group": "Cmmm", "property": "optical response and colour of a metal", "method": {"name": "r²SCAN", "program": "dft", "known_error": "In our tests on 21 metals, its reflectance near 633 nm missed the measured one by 4 percentage points in the median, but by 19 to 28 in copper, TiN and AuAl₂, and in an earlier test by 38 in VN."}, "notes": ["The spectrum is that of independent particles, without local fields or spin–orbit coupling. The free electrons' damping isn't calculated, but taken as 0.1 eV. The transitions between bands are smeared by 0.1 eV, and their lifetimes, which would smooth peaks and dips, are left out.", "A reflectance is a flat surface's at normal incidence, and the colour is that of its mirror reflection in daylight. They and ε are means over polarisations. The film is free-standing and has that mean ε, and the sunlight is AM1.5G. The sphere is far smaller than the wavelength, and a value for a range is a mean over photon energy.", "The lowest plasmon is taken as the first energy at which ε₁ rises through zero with an ε₂ under 2, or under 5 if that zero is sharp. The strongest peak of energy loss can lie far higher. Over 8 eV ε₁ often grazes zero, so the plasmon can be many eV wide, and another zero could have counted. Its energy hasn't been tested against measurement."], "caution": "The crystal's structure or ground state is in some doubt; see the notes after the results.", "values": {"unscreened_plasma_energy_of_free_electrons_eV": 4.73, "least_unscreened_plasma_energy_over_polarisations_eV": 4.44, "polarisation_of_plasmon_and_onset": "along a", "lowest_plasmon_eV": 14.37, "interband_onset_eV": null, "reflectance_percent": {"450 nm": 56, "550 nm": 58, "633 nm": 57, "650 nm": 57}, "permittivity_at_633_nm": {"ε1": -2.3, "ε2": 21}, "interband_ε2": {"0.5 eV": 37, "0.75 eV": 46, "1 eV": 36, "1.25 eV": 29, "1.5 eV": 28, "2 eV": 21, "3 eV": 10, "5 eV": 7.2}, "plasmonic_quality_−ε1/ε2_at_633_nm": 0.11, "colour_CIELAB": {"L*": 81, "a*": -2, "b*": 2, "C*": 3}, "sunlight_absorbed_by_an_opaque_piece_percent": 39, "daylight_through_a_10_nm_film_percent": 21, "width_of_hyperbolic_range_eV": 0.0, "absorption_of_a_small_sphere_in_water_um2_per_um3": {"400 to 700 nm": 18, "700 to 1350 nm": 4.9}, "mean_interband_ε2_from_800_to_2500_nm": 35}, "structure": {"cell": {"a": 7.273, "b": 8.133, "c": 3.941}, "sites": [["Pd", "2a", 0, 0, 0], ["Pd", "4e", 0.25, 0.25, 0], ["Pd", "4h", 0.2896, 0, 0.5], ["Ga", "2b", 0.5, 0, 0], ["Ga", "4j", 0, 0.2118, 0.5]], "relaxed_in": "r²SCAN", "starting_structure": "a calculated one from the Alexandria database"}, "ground_state": {"method": "r²SCAN", "program": "dft", "energy_above_hull_meV_per_atom": 29, "magnetic_order": "none"}, "notes_on_the_results": {"notes": ["The free electrons' plasma energy is 4.73 eV (5.1 along a, 4.4 along b and 4.7 along c). The plasmon is given for light polarised along a, where the crystal conducts best. That polarisation's ε₁ first rises through zero at 5.07 eV, but with an ε₂ of 6.4 that is too damped to count as a plasmon. The lowest zero that is sharp, or has little loss, is the plasmon at 14.37 eV.", "For light polarised along a, the ε₂ of the transitions between bands is already over 1 at 0.3 eV, the lowest energy that is looked at, so no onset is given. A clear window, in which it stays under 1 just above the plasmon, is looked for only where the plasmon lies under 5 eV.", "At 633 nm, by axis, ε is −4.0 + 20i along a, 1.2 + 22i along b and −4.0 + 21i along c. Depending on the polarisation, it reflects 58% along a, 55% along b and 58% along c, a contrast of 4 points by the unrounded values.", "The absorption of a small sphere of it in water has no strong, clear peak between 0.5 and 5 eV, but rises to 58 μm² per μm³ by 5 eV. The sphere's plasmon needs ε₁ near −3.5 and a small ε₂.", "From 5.11 eV to 7.16 eV, ε₁ is negative for one polarisation and positive for another, and that is the widest of several such stretches. But to count as hyperbolic it has to be larger in size than ε₂ in both, and no such range is 0.05 eV wide. Within that stretch it comes nearest at 6.96 eV, where ε is −0.67 + 5.1i along a, 0.40 + 6.1i along b and −0.34 + 5.5i along c.", "The remaining notes are on the crystal's structure and ground state.", "Another structure of this formula, one from the Materials Project in space group Pbam, lies 16 meV per atom below the crystal."]}, "run_times": {"this_property": ["r²SCAN single point with independent-particle optics (8 atoms, 512 k-points, 128 bands, k·p interpolation between the k-points): 1.8 min on 4 vCPUs (AMD EPYC)."]}}